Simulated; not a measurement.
{"formula": "C15H18O2", "space_group": "P-1", "property": "effective masses", "method": {"name": "r²SCAN+rVV10 without spin–orbit coupling or phonons, as the bare bands' conductivity masses, averaged over each edge's carriers at 300 K", "program": "The DFT code and BoltzTraP2 26.3.1"}, "notes": ["A carrier's mass is the harmonic mean over directions.", "The distance to the next band is the least at one k-point, among the states within 0.1 eV of the edge.", "Values are capped at 50 mₑ. A heavier mass is only rough, and the interpolation's noise can make it far too light.", "Coordinates of k are in the reciprocal axes of the conventional cell.", "The remaining notes are on the crystal's structure and ground state.", "In a crystal of molecules, the gap in r²SCAN+rVV10 was typically 35 to 45% narrower than by G₀W₀ in our tests."], "caution": "The crystal's structure or ground state is in some doubt; see the notes after the results.", "values": {"electron_mass_mₑ": 3.3, "electron_masses_by_direction_mₑ": {"at 10° from a": 1.7, "at 11° from [011]": 3.8, "at 10° from [1−11]": 15}, "electron_density_of_states_mass_mₑ": 4.1, "effective_density_of_conduction_states_at_300_K_per_cm3": 2.1e+20, "conduction_bottom_at": "zone-boundary point k = (0.5, −0.5, 0)", "distance_to_the_next_conduction_band_eV": 0.02, "hole_mass_mₑ": 5.0, "hole_masses_by_direction_mₑ": {"at 8° from a": 2.1, "at 9° from [111]": 8.7, "at 7° from [01−1]": "over 50"}, "hole_density_of_states_mass_mₑ": 5.3, "effective_density_of_valence_states_at_300_K_per_cm3": 3.1e+20, "valence_top_at": "zone-boundary point k = (0.5, −0.5, 0)", "distance_to_the_next_valence_band_eV": 0.0}, "structure": {"cell": {"a": 5.425, "b": 11.327, "c": 11.327, "alpha": 113.61, "beta": 99.44, "gamma": 88.62}, "sites": [["C", "2i", 0.0177, 0.1902, 0.1231], ["C", "2i", 0.0481, 0.8576, 0.686], ["C", "2i", 0.091, 0.2134, 0.9277], ["C", "2i", 0.0941, 0.6727, 0.4716], ["C", "2i", 0.0981, 0.2113, 0.2617], ["C", "2i", 0.0946, 0.3462, 0.6517], ["C", "2i", 0.1297, 0.8094, 0.5702], ["C", "2i", 0.1706, 0.2298, 0.0561], ["C", "2i", 0.1252, 0.4873, 0.7468], ["C", "2i", 0.1438, 0.8439, 0.1381], ["C", "2i", 0.2171, 0.868, 0.9445], ["C", "2i", 0.2829, 0.8958, 0.539], ["C", "2i", 0.298, 0.2876, 0.3379], ["C", "2i", 0.2962, 0.8854, 0.0738], ["C", "2i", 0.3046, 0.5095, 0.8725], ["H", "2i", -0.0582, 0.5227, 0.7698], ["H", "2i", 0.0353, 0.6118, 0.5172], ["H", "2i", 0.0302, 0.288, 0.6989], ["H", "2i", 0.1014, 0.9574, 0.7499], ["H", "2i", 0.2146, 0.2436, 0.8779], ["H", "2i", 0.1889, 0.545, 0.6985], ["H", "2i", 0.2737, 0.6397, 0.4411], ["H", "2i", 0.2056, 0.8568, 0.2387], ["H", "2i", 0.2759, 0.3103, 0.6257], ["H", "2i", 0.3554, 0.273, 0.104], ["H", "2i", 0.2351, 0.4593, 0.926], ["H", "2i", 0.3418, 0.8983, 0.8952], ["H", "2i", 0.3548, 0.2967, 0.4373], ["H", "2i", 0.4118, 0.3399, 0.3031], ["H", "2i", 0.3283, 0.6117, 0.9376], ["H", "2i", 0.4091, 0.0672, 0.5876], ["H", "2i", 0.479, 0.9302, 0.1243], ["H", "2i", 0.5111, 0.5265, 0.1476], ["O", "2i", 0.2904, 0.0197, 0.6154], ["O", "2i", 0.3988, 0.8523, 0.4462]], "relaxed_in": "r²SCAN+rVV10", "starting_structure": "a measured one from the Crystallography Open Database"}, "ground_state": {"method": "r²SCAN+rVV10", "program": "dft", "energy_above_hull_meV_per_atom": 145, "magnetic_order": "none"}, "notes_on_the_results": {"notes": ["Holes, whose edge lies at the zone-boundary point k = (0.5, −0.5, 0): 2.08 mₑ at 8° from a, 8.74 at 9° from [111] and 120 at 7° from [01−1], with a harmonic mean of 4.97. Their density-of-states mass, with all bands and valleys, is 5.31 mₑ. At the edge's own wavevector, the next band lies 0.09 eV lower. Among the states within 0.1 eV of the edge, that vertical distance falls to zero.", "The remaining notes are on the crystal's structure and ground state.", "The crystal's relaxation moved far from the starting structure.", "Its volume ends 8% smaller than in the measured structure from which it began. The calculation leaves out thermal and zero-point expansion."], "on_the_method": {"known_error": "We have no test on crystals of molecules or on bands as narrow as its electrons' and holes', whose masses depend strongly on the functional, and whose real carriers often hop as small polarons."}}, "run_times": {"this_property": ["r²SCAN+rVV10 single point with band energies, 6 runs (70 atoms, 16 k-points): from 12 s (bands at 50 k-points) to 63 s (bands at 320 k-points) on 16 vCPUs, summing to 3.2 min.", "BoltzTraP2, band interpolation and Boltzmann transport (70 atoms, 4 bands, 500 irreducible k-points): 6 s on 4 vCPUs (AMD EPYC).", "Together these used 52 vCPU-minutes."]}}